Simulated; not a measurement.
{"formula": "Rb2BaOsO6", "space_group": "R-3", "property": "Bader charges", "method": {"name": "r²SCAN, with Bader's analysis of the density", "program": "our DFT code", "known_error": "In our tests on over 100 crystals, our DFT code's and VASP's mean charges of an element differed by 0.01 e in the median, and by about 0.3 e at most, in perchlorates, where our DFT code's match a calculation with all the electrons."}, "notes": ["A Bader charge is not an oxidation state: in a salt it's usually smaller, and in an alloy it also counts how the atoms share the space.", "Our own script averages the atoms' charges, and gives any maximum of the density on a bond between two like atoms of a non-metal or metalloid to those atoms.", "The values leave out spin–orbit coupling.", "The remaining notes are on the crystal's structure and ground state.", "The gap in r²SCAN is typically 20 to 30% too narrow, by our tests."], "values": {"mean_charges_e": {"Rb": 0.88, "Ba": 1.62, "Os": 3.02, "O": -1.07}, "mean_basin_volumes_Å3": {"Rb": 25.2, "Ba": 23.6, "Os": 8.7, "O": 15.6}}, "structure": {"cell": {"a": 6.298, "c": 15.392}, "sites": [["Rb", "6c", 0, 0, 0.2502], ["Ba", "3a", 0, 0, 0], ["Os", "3b", 0, 0, 0.5], ["O", "18f", 0.0571, 0.5142, 0.236]], "relaxed_in": "r²SCAN", "starting_structure": "a calculated one from the Alexandria database"}, "ground_state": {"method": "r²SCAN", "program": "our DFT code", "energy_above_hull_meV_per_atom": 4, "magnetic_order": "none"}, "run_times": {"this_property": ["Our DFT code, r²SCAN single point with Bader charges (10 atoms, 6×6×6 k-mesh): 19 s on 4 vCPUs (Intel Xeon)."]}}